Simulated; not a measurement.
{"formula": "RbKUO4", "space_group": "I4mm", "property": "refractive index and optical absorption", "method": {"name": "r²SCAN with spin–orbit coupling, by independent particles, with the shift that would give HSE06's gap without the coupling, and without excitons, local fields or phonons", "program": "dft", "known_error": "In our tests it missed 15 measured gaps of compounds of Tl, Pb or Bi by 0.4 eV on average, mostly too low, and eight refractive indices were 4% too high."}, "notes": ["Each transition is smeared by 0.1 eV, which limits how well an onset is placed.", "The remaining notes are on the crystal's structure and ground state.", "Where empty 5f levels set the gap, that in r²SCAN can be far narrower than a hybrid functional's, and we haven't tested it against measurement.", "With spin–orbit coupling a gap in r²SCAN is usually too narrow, so it needn't be nearer the real one than the gap without."], "caution": "Some of these results are doubtful; see the notes after them.", "values": {"refractive_index_at_long_wavelengths": 1.83, "electronic_permittivity": 3.36, "refractive_index_at_589_nm": 1.88, "birefringence_at_long_wavelengths": 0.017, "birefringence_at_589_nm": 0.0, "abbe_number": 27, "onset_of_direct_absorption_at_1_per_μm_eV": 3.86, "onset_above_band_gap_eV": 0.56, "onset_of_direct_absorption_at_10_per_μm_eV": 4.51, "direct_absorption_at_589_nm_per_μm": 0, "efficiency_of_an_ideal_solar_cell_0.5_μm_thick_by_direct_absorption_percent": 0.3}, "structure": {"cell": {"a": 4.352, "c": 13.611}, "sites": [["Rb", "2a", 0, 0, 0], ["K", "2a", 0, 0, 0.3031], ["U", "2a", 0, 0, 0.6546], ["O", "2a", 0, 0, 0.5125], ["O", "2a", 0, 0, 0.7959], ["O", "4b", 0, 0.5, 0.1563]], "relaxed_in": "r²SCAN", "starting_structure": "a calculated one from the Alexandria database"}, "ground_state": {"method": "r²SCAN", "program": "dft", "energy_above_hull_meV_per_atom": 4, "magnetic_order": "none"}, "notes_on_the_results": {"notes": ["Every transition is moved up by 1.77 eV, which without the coupling would make the least direct gap 4.02 eV, as in HSE06. The coupling narrows r²SCAN's least direct gap by 0.37 eV, to 1.87 eV, which the shift makes 3.65 eV. It narrows r²SCAN's band gap by 0.56 eV, and the same change turns the 3.86 eV in HSE06 into 3.30 eV.", "Some polarisation reaches 1 per μm at 3.80 eV, and at 4.27 eV all of them do, a spread of 0.47 eV. By axis, it is first reached at 3.80 eV across c and 4.27 eV along c.", "Up to 11 eV, the mean ε₂, smoothed by 0.1 eV, has peaks of 2.0 at 5.2 eV, 2.5 at 6.6 eV, 2.4 at 7.3 eV and 4.1 at 9.6 eV.", "Without the coupling, by the same functional and shift, absorption would reach 1 per μm at 4.58 eV, which is 0.72 eV above its band gap of 3.86 eV; the spread between polarisations would be 0.28 eV; the index at 589 nm would be 1.88; the Abbe number would be 27.8; a film's efficiency would be 0.0%.", "With an empty 5f shell, the real absorption can begin far under HSE06's gap. UO₃'s begins about 1 eV under it (Wei et al., Chem. Sci. 16, 6744, 2025), and uranyl salts absorb from 2.5 eV (Skrodzki et al., Sci. Rep. 8, 11629, 2018), though our HSE06 gives UO₂F₂ a gap of 5.0 eV. r²SCAN misplaces the f levels of uranium, so the transitions from or to them are unreliable.", "HSE06's own gap with the coupling is 3.15 eV, where this spectrum takes 3.30."]}, "run_times": {"this_property": ["r²SCAN single point (7 atoms, 64 k-points): 9 s on 4 vCPUs (Intel Xeon).", "HSE06 single point with band energies (7 atoms, 64 k-points, bands at 2 k-points): 5.4 min on 16 vCPUs (Intel Xeon).", "r²SCAN+SOC single point with band energies (7 atoms, 64 k-points, with a search for the band edges over many further k-points): 13 s on 16 vCPUs (Intel Xeon).", "r²SCAN+SOC single point with independent-particle optics (7 atoms, 147 k-points, 18,375-point k-mesh for the optics, 76 empty bands): 32 min on 16 vCPUs (Intel Xeon).", "r²SCAN single point with independent-particle optics (7 atoms, 147 k-points, 18,375-point k-mesh for the optics, 66 bands): 1.8 min on 16 vCPUs (Intel Xeon).", "r²SCAN single point with independent-particle optics (7 atoms, 147 k-points, 66 bands, k·p interpolation between the k-points): 46 s on 4 vCPUs (Intel Xeon).", "Together these used 11 vCPU-hours."]}}